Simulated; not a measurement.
{"formula": "Ba2MgTaO6", "space_group": "Fm-3m", "property": "magnetic moments under pressure", "method": {"name": "r²SCAN, from cells of slightly less and more volume with the shape and atoms relaxed, at 0 K", "program": "dft", "known_error": "In our tests of r²SCAN on three strongly magnetic metals, the net moment's fall with pressure was within 12% of the measured one in two of them, but three times too small in YFe₂, and in 29 crystals whose d ln m/d ln V was 1 or more, another meta-GGA found no magnetic order in half, and typically differed by a factor of two in the rest."}, "notes": ["The values leave out spin–orbit coupling.", "The remaining notes are on the crystal's structure and ground state.", "r²SCAN can give a metal moments that are too large, or that the real one lacks, and can choose the wrong order."], "caution": "The crystal's structure or ground state is in some doubt; see the notes after the results.", "structure": {"cell": {"a": 8.199}, "sites": [["Ba", "8c", 0.25, 0.25, 0.25], ["Mg", "4a", 0, 0, 0], ["Ta", "4b", 0.5, 0.5, 0.5], ["O", "24e", 0.2572, 0, 0]], "relaxed_in": "r²SCAN", "starting_structure": "a calculated one from the Alexandria database"}, "values": {"log_moment_slope_with_log_volume": 0.3, "hydrostatic_bulk_modulus_GPa": 126}, "ground_state": {"method": "r²SCAN", "program": "dft", "energy_above_hull_meV_per_atom": 77, "magnetic_order": "ferromagnetic"}, "notes_on_the_results": {"notes": ["With 2% less and more volume (steps of 0.02 in ln V), and the shape and atoms relaxed, in the same magnetic order, the pressure changes by +2.64 and −2.41 GPa, which is a bulk modulus of 126 GPa.", "The integral of the spin density's size, which is 0.12 μB per atom, changes by −0.61% when squeezed and by +0.59% when stretched, so d ln m/d ln V is 0.30. The net moment doesn't change.", "The remaining notes are on the crystal's structure and ground state.", "The crystal's carriers and moments are those of holes in its anions' p bands. A functional without exact exchange spreads such holes too far, and so can a hybrid on the same symmetric structure. A real crystal would probably trap them, on single anions or in bonds between two, and not be a magnetic metal."]}, "run_times": {"this_property": ["r²SCAN relaxation in a fixed cell, 3 runs (10 atoms, 9×9×9 k-mesh, spin-polarised): from 6 s to 13 s (both of those: 3 steps) on 16 vCPUs, summing to 26 s."]}}